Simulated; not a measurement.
{"material": "amorphous Ge₃₈As₂₈Se₃₄", "nominal_atomic_percent": {"As": 28.0, "Ge": 38.0, "Se": 34.0}, "how_its_cells_were_made": "A learned potential (a NEP) cooled 6 melts of about 100 atoms (starting temperature 1200 K) at 0.7 K/ps, under 0.3 GPa, and another, PET-MAD, annealed them. VASP, in r²SCAN+rVV10 without spin, then relaxed each glass's atoms and volume at 0 K. The melts were cooled under a load, which was chosen to bring six trial glasses near their measured densities. So fast a quench leaves more disorder than a real glass has, and the composition may really crystallise or unmix.", "cell": "Number 2 of 6. One cell's values scatter about the glass's.", "atoms_in_the_cell": {"As": 28, "Ge": 38, "Se": 34}, "structure": {"method": "A learned potential's quench, last relaxed in r²SCAN+rVV10 by our DFT code.", "cubic_cell_side_angstrom": 13.791, "positions_angstrom": {"As": [[11.39, 6.98, 7.76], [10.12, 9.08, 11.04], [8.82, 6.47, 2.81], [2.98, 4.24, 6.28], [1.39, 7.66, 11.58], [7.78, 0.99, 0.94], [13.46, 7.33, 9.94], [2.35, 10.69, 9.03], [9.67, 6.94, 6.04], [4.26, 12.7, 3.39], [8.33, 11.38, 2.88], [5.22, 5.9, 9.68], [5.44, 13.31, 8.59], [10.91, 3.67, 4.67], [7.56, 6.59, 12.93], [1.73, 12.94, 9.78], [13.26, 7.63, 6.12], [3.97, 0.09, 10.5], [3.55, 2.51, 10.04], [2.68, 10.75, 13.48], [7.98, 5.15, 6.69], [8.99, 3.14, 1.06], [7.62, 4.33, 2.74], [8.91, 13.75, 2.86], [13.29, 8.16, 13.08], [4.02, 0.06, 1.21], [3.89, 0.1, 6.74], [7.16, 7.29, 8.89]], "Ge": [[6.21, 9.43, 9.73], [2.97, 5.75, 12.22], [2.96, 9.45, 5.3], [5.87, 3.5, 9.82], [4.75, 10.97, 8.4], [12.15, 0.8, 13.67], [3.5, 8.87, 1.16], [8.05, 10.42, 11.08], [0.58, 9.89, 0.61], [5.47, 0.5, 4.85], [4.54, 5.83, 7.31], [0.27, 12.19, 11.87], [9.59, 6.86, 0.55], [1.1, 0.98, 8.11], [0.98, 6.88, 7.94], [8.46, 3.44, 4.87], [8.73, 7.04, 10.79], [7.97, 0.94, 5.0], [8.95, 9.34, 5.29], [13.67, 6.05, 0.52], [0.2, 0.89, 2.88], [10.63, 9.24, 8.64], [5.98, 11.39, 2.27], [9.26, 10.88, 0.54], [10.89, 6.14, 4.1], [9.73, 1.91, 8.05], [10.91, 1.9, 2.87], [7.45, 4.08, 13.1], [12.31, 4.89, 11.08], [5.57, 1.87, 1.61], [1.22, 12.92, 1.33], [13.27, 1.09, 6.11], [11.37, 1.02, 10.02], [3.97, 2.38, 7.57], [9.72, 13.13, 12.88], [12.91, 7.61, 3.51], [13.04, 10.06, 6.23], [2.75, 9.7, 11.27]], "Se": [[12.83, 11.65, 1.03], [4.85, 8.64, 11.53], [0.81, 0.55, 13.02], [11.25, 10.24, 4.66], [8.17, 12.76, 10.97], [6.16, 6.32, 5.6], [12.44, 10.79, 8.39], [11.38, 5.33, 13.6], [12.86, 2.65, 1.55], [8.69, 10.14, 7.61], [0.98, 4.44, 12.97], [5.16, 3.55, 13.75], [9.33, 13.7, 6.69], [11.87, 3.1, 6.82], [3.13, 7.9, 7.59], [5.59, 12.32, 0.1], [7.36, 9.83, 13.31], [12.09, 0.01, 4.2], [11.67, 12.58, 11.09], [10.68, 8.93, 1.05], [3.79, 6.6, 0.64], [1.19, 2.04, 4.71], [10.08, 5.34, 9.86], [4.91, 2.61, 3.83], [13.52, 2.06, 9.79], [5.48, 9.07, 2.48], [6.39, 2.77, 7.6], [10.99, 2.33, 12.02], [1.63, 9.24, 2.65], [5.08, 10.51, 6.07], [0.41, 5.62, 2.75], [1.24, 11.29, 5.82], [7.71, 2.76, 11.11], [1.35, 4.55, 8.01]]}}, "density": {"method": "The volume that VASP's r²SCAN+rVV10 gave after the learned potential's quench.", "known_error": "It was about 4% under the measured density in 32 chalcogenide glasses and films.", "g_per_cm3": 4.78}, "thermal_conductivity": {"method": "Calculated by the harmonic theory of Allen and Feldman, in r²SCAN+rVV10 without spin, by our plane-wave PAW DFT code. That relaxed the cell's atoms again at its volume, to 0.003 eV/Å, and found its force constants by perturbation theory, at 300 eV and Γ. They were interpolated to 4×4×4 wavevectors, with the long-ranged forces of the Born charges. A mode's diffusivity sums its couplings to the others by the heat flux, and we gave that sum's delta function a Gaussian's standard deviation of 0.46 meV, which is four spacings of the lower half of the modes. The modes have Bose–Einstein statistics, and the structure is frozen at every temperature. Anharmonicity, the long free paths of sound waves, any electrons' heat and a film's interfaces are left out.", "known_error": "It usually reads low, and it failed its check on changes. For about 35 chalcogenide glasses and films at room temperature, it gave a median of about 0.75 of the measured value, and 0.6 to 1.15 for eight in ten. Most bulk selenides read about 0.7, as did Ge₂Sb₂Te₅, the best-measured film, while one laboratory's films and two Te-rich glasses mostly read high. It followed the changes among bulk Ge–Ga–Se glasses, but among like tellurides it did worse than assuming none. Other temperatures are unchecked, and many such glasses soften or crystallise below 600 K.", "at_300_k_w_per_m_k": 0.2, "along_x_y_and_z_at_300_k_w_per_m_k": [0.196, 0.191, 0.212], "by_temperature_w_per_m_k": {"100 K": 0.175, "150 K": 0.189, "200 K": 0.195, "250 K": 0.198, "300 K": 0.2, "400 K": 0.201, "500 K": 0.202, "600 K": 0.203}}, "dielectric_response": {"method": "Perturbation theory in r²SCAN+rVV10 by our DFT code, on one shifted k-point, with the ions' part from the harmonic modes at Γ. One soft mode can dominate that part in a cell.", "known_error": "These weren't checked against measurements, and defect levels in a quenched cell's gap can inflate them. In 99 chalcogenide cells the electronic constant was a median 6% above that of a method in VASP, and the static one 9%. In this cell, the program warned that the k-points may be too few for this response.", "electronic_dielectric_constant": 12.7, "static_dielectric_constant": 19.1, "mean_born_charges_e": {"As": -0.35, "Ge": 1.97, "Se": -1.92}}, "run_times": ["r²SCAN+rVV10 relaxation, perturbation theory with a field and Allen–Feldman sums in our DFT code (100 atoms): 980 s on 16 vCPUs (AMD EPYC)."]}